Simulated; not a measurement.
{"formula": "C16H13IN2S", "space_group": "P-1", "property": "spin–orbit splittings at the band edges", "method": {"name": "r²SCAN with spin–orbit coupling", "program": "dft", "known_error": "In our tests on 11 semiconductors with no atom heavier than tellurium, r²SCAN's split-off energies were typically 5% under the measured ones (in Carrier and Wei, arXiv:cond-mat/0403409), while its gaps are usually too narrow, and its spin splittings have had only one test against measurement (Sakano et al., arXiv:1205.3005)."}, "notes": ["The bands, and so the gap, were made self-consistent with spin–orbit coupling, with no atom moved.", "The crystal has an inversion, which with time reversal keeps every level twofold, so no band's spins are split.", "Coordinates of k are in the reciprocal axes of the conventional cell.", "The remaining notes are on the crystal's structure and ground state.", "In a crystal of molecules, the gap in r²SCAN+rVV10 was typically 35 to 45% narrower than by G₀W₀ in our tests.", "With spin–orbit coupling a gap in r²SCAN+rVV10 is usually too narrow, so it needn't be nearer the real one than the gap without."], "values": {"r²SCAN_gap_without_the_coupling_eV": 2.74, "r²SCAN_gap_with_the_coupling_eV": 2.51, "valence_top_at": "zone-boundary point k = (0, 0, 0.5)", "conduction_bottom_at": "zone-boundary point k = (0.5, 0, 0)", "valence_spin_splitting_meV": 0, "valence_spin_splitting_coefficient_α_eV_Å": 0, "conduction_spin_splitting_meV": 0, "conduction_spin_splitting_coefficient_α_eV_Å": 0}, "structure": {"cell": {"a": 7.41, "b": 9.622, "c": 11.459, "alpha": 91.19, "beta": 106.23, "gamma": 110.37}, "sites": [["C", "2i", 0.0237, 0.3169, 0.0078], ["C", "2i", 0.0247, 0.1931, 0.1886], ["C", "2i", 0.1005, 0.3188, 0.1338], ["C", "2i", 0.1281, 0.9353, 0.8829], ["C", "2i", 0.1266, 0.81, 0.0647], ["C", "2i", 0.1535, 0.0831, 0.3754], ["C", "2i", 0.1727, 0.3173, 0.4], ["C", "2i", 0.2035, 0.9371, 0.0107], ["C", "2i", 0.2497, 0.1392, 0.4953], ["C", "2i", 0.3509, 0.3868, 0.6216], ["C", "2i", 0.3493, 0.6333, 0.8557], ["C", "2i", 0.3851, 0.7329, 0.77], ["C", "2i", 0.36, 0.0788, 0.0692], ["C", "2i", 0.3995, 0.1802, 0.9844], ["C", "2i", 0.4565, 0.6755, 0.9793], ["C", "2i", 0.4704, 0.1239, 0.1933], ["H", "2i", 0.0834, 0.4156, 0.966], ["H", "2i", 0.1221, 0.9753, 0.3283], ["H", "2i", 0.1551, 0.4234, 0.3838], ["H", "2i", 0.1836, 0.8096, 0.1628], ["H", "2i", 0.2211, 0.4173, 0.1898], ["H", "2i", 0.2331, 0.5224, 0.8246], ["H", "2i", 0.2485, 0.3561, 0.6771], ["H", "2i", 0.298, 0.6988, 0.6738], ["H", "2i", 0.3155, 0.0894, 0.5705], ["H", "2i", 0.3703, 0.4995, 0.5992], ["H", "2i", 0.4283, 0.5987, 0.0458], ["H", "2i", 0.4965, 0.3788, 0.6678], ["H", "2i", 0.4442, 0.0471, 0.2602], ["N", "2i", 0.1074, 0.1964, 0.3169], ["N", "2i", 0.2611, 0.2846, 0.508], ["S", "2i", 0.2494, 0.1034, 0.8345], ["I", "2i", 0.194, 0.7102, 0.4012]], "relaxed_in": "r²SCAN+rVV10", "starting_structure": "a measured one from the Crystallography Open Database"}, "ground_state": {"method": "r²SCAN+rVV10", "program": "dft", "energy_above_hull_meV_per_atom": 195, "magnetic_order": "none"}, "notes_on_the_results": {"notes": ["Without the coupling, neither edge is a threefold level that lies clear of the other bands, so no split-off energy is given."]}, "run_times": {"this_property": ["r²SCAN single point, 2 runs (66 atoms): 15 s (12 k-points) and 22 s (60 k-points) on 16 vCPUs (Intel Xeon).", "r²SCAN single point with band energies, 2 runs (66 atoms, 12 k-points): 21 s (bands at 38 k-points) and 37 s (bands at 77 k-points) on 16 vCPUs (Intel Xeon).", "r²SCAN+SOC single point with band energies (66 atoms, 12 k-points, with a search for the band edges over many further k-points): 25 s on 16 vCPUs (AMD EPYC).", "Together these used 32 vCPU-minutes."]}}